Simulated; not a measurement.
{"subject": "A step of wet etching: the Si–O bond of Si(OSiH₃)₃–OSiH₃, attacked in water by two HF, with 3 further water molecules", "context": "The cluster is a free molecule that stands for one site of SiO₂, with no lattice to hold it. The etchant is met in concentrated HF. Clusters and etchants are crossed systematically, so this needn't be a workable etch, and one step's rate isn't a film's etch rate.", "cluster_smiles": "[SiH3]O[Si:1](O[SiH3])(O[SiH3])[O:2][SiH3]", "etchant_smiles": "[FH:3].F", "numbered_atoms": "1 is the centre, 2 leaves it, and 3 or an atom like it attacks. Protons on N, O, S and halogens are free to move, so the names are of the starting forms.", "total_charge": 0, "method": {"search": "A learned potential (OrbMol-v2), with a correction for the solvent that we fitted to DFT, searched at random for the complexes, intermediates and saddles, with protons passing directly or by way of the other molecules. It kept only paths on which the named etchant breaks the named bond, though a water may bind the centre too, and which leave the cluster's other bonds whole. So an attack by another of the molecules, on another bond or on a capping group may be faster. Most of that search ran on a quicker network that we taught to copy the potential, which then refined the lowest. All structures are closed shells, so no path by way of radicals, or of the solid's own electrons and holes, was searched.", "structures_and_vibrations": "B3LYP-D4 in PySCF, in a C-PCM continuum of water with SMD's radii (but at least 2 Å for metals), then converged the lowest candidates, followed each saddle downhill to both its ends by relaxations in short steps, and gave the vibrations, by differences of its forces. Its basis is def2-SVP on H to F, and def2-TZVP on heavier atoms without the main groups' f functions, with diffuse functions on N, chalcogens and halogens. Every structure, vibration and energy here is from DFT or beyond. ", "energies": "Final energies are single points by PySCF, in the def2-TZVPD basis with density fitting, in SMD's continuum of water at 25 °C, with SMD18's radii for Br and I and at least 2 Å for each metal. Elements past Kr have def2's scalar-relativistic core potentials, and there is no other relativity, no spin–orbit coupling and no counterpoise correction. The second continuum is C-PCM, with 1.2 times the van der Waals radii (1.32 Å for H, and at least 2.4 Å for metals) and no surface tensions. The values in a vacuum are on the same structures. There most ions with two or more negative charges don't bind their last electrons, which only the basis holds in. CCSD(T) is a composite estimate of its basis limit in a vacuum, with ωB97M-V's solvation energy added: Hartree–Fock in quadruple zeta, MP2's correlation extrapolated from triple and quadruple zeta (both by PySCF), and Psi4's DLPNO-CCSD(T) less its local MP2 in triple zeta, with its normal cut-offs, but for a tight one on pairs and looser ones on triples. The bases are jun-cc-pV(n+d)Z for H, B to F and Al to Cl, cc-pwCVnZ for the d block, and aug-cc-pwCVnZ less its highest diffuse shell for the heavier p block, with core potentials from Cu on. The d block's outer cores and the heavier p block's d shells are correlated, and other cores are frozen. On 14 small reactions of ours, the local approximation was 0.014 eV (0.6% of their mean size) from canonical CCSD(T) on average, and at most 0.04 eV (3%), and bound every complex a little too weakly.", "charges_and_bond_orders": "Charges, Wiberg's bond orders (both in intrinsic atomic orbitals) and frontier levels are ωB97M-V's in SMD. Atoms are numbered by their lines in that point's own structure, and angles are in degrees.", "free_energies": "A free energy adds to each method's energy the zero-point and thermal terms of a rigid rotor and harmonic oscillator, with Grimme's free-rotor entropy for soft modes, at 1 mol/L. Each state is the lowest arrangement that was found for it, with no symmetry number or entropy of conformers, so values are for one bond. Changes of conformer and of hydrogen bonds, the moves of protons away from an intermediate's centre or within the reactants' and products' complexes, and a metal's uptake of water are all taken to be fast.", "barriers_and_rates": "The barrier is the largest rise in free energy along the path, from the separate reactants, their complex, or any intermediate that is reached before that rise's top. B3LYP-D4, with estimated thermal terms, judges which minima off the path are so reached. But where such a minimum seemed deep enough to raise the barrier, and its way in lay within about 30 kJ/mol of that top, ωB97M-V at 25 °C settles it for all methods. Every method's barrier is along the path that is lowest by ωB97M-V, which needn't be its own lowest. Rates are Eyring's, with no tunnelling or recrossing. The continuum is that of pure water at 25 °C at every temperature, which is a rough stand-in for a hot or concentrated bath, and its own entropy is counted in the energy. Bringing molecules together costs a gas's entropy here, so a barrier from the separate reactants probably grows too fast with temperature, by roughly 15 kJ/mol in 100 K, and these rates give no reliable activation energy."}, "known_errors": "These calculations missed their check against measurements, in every method. On 31 measured rates of molecules in water, ωB97M-V's barriers are 13 kJ/mol (17%) off on average, which is over a hundredfold in rate. It orders 49 of 53 clearly different pairs of molecules' rates rightly, but its differences are about as far off as the measured ones are large. Against 19 etch rates of Si, Ge and their compounds, each taken as one site's barrier, it's 27 kJ/mol (30%) off, and orders only 16 of 21 clear pairs rightly, so it doesn't predict selectivities. Its 22 activation energies are 30 kJ/mol (51%) too low on average. No molecule tested an oxidation, fluoride's attack on Si, or any bond of Si or Ge but Si–O, and nothing tested HfO₂, ZrO₂, a low-k film or any III–V compound but AlN. For Si–O bonds, ωB97M-V's barriers are 13 kJ/mol (19%) too high on average for four methylsiloxanes with H₃O⁺ and OH⁻, but 30 (30%) too low against six etch rates of silica. In our own tests, three new searches in place of the one, with an earlier and less thorough way of following them up, moved 102 barriers by 4 kJ/mol (6%) on average, 13 of them by over 10, and by at most 26. Converging and vibrating the structures again in a triple-zeta basis on every atom moved 21 smaller cases' barriers by 1.2 kJ/mol (1.4%) on average, and by at most 4. The forces leave out the grid's response. Adding it, on a finer grid, moved 34 structures' free energies by 0.3 kJ/mol on average (0.4% of a typical barrier), and by at most 3.", "separate_reactants": {"about": "The zero of every level is the cluster alone at 1 mol/L, and the etchant together with its waters at 1 mol/L, each in the continuum. That leaves out the coming together of HF and HF from a dilute bath, whose free energy is +4 kJ/mol by ωB97M-V at 1 mol/L, from three waters round each.", "cluster": {"centre": "Si3", "centre's_charge": 1.95, "centre's_neighbours": [{"atoms": "Si3–O8", "group": "O(Si), which leaves", "length_ang": 1.62, "bond_order": 0.73, "charge": -1.02, "hydrogen_bonds_accepted": 0}, {"atoms": "Si3–O2", "group": "O(Si)", "length_ang": 1.618, "bond_order": 0.73, "charge": -1.01, "hydrogen_bonds_accepted": 0, "angle_from_the_leaving_atom": 110}, {"atoms": "Si3–O4", "group": "O(Si)", "length_ang": 1.62, "bond_order": 0.73, "charge": -1.02, "hydrogen_bonds_accepted": 0, "angle_from_the_leaving_atom": 110}, {"atoms": "Si3–O6", "group": "O(Si)", "length_ang": 1.615, "bond_order": 0.74, "charge": -1.01, "hydrogen_bonds_accepted": 0, "angle_from_the_leaving_atom": 110}], "highest_filled_eV": -11.039, "lowest_empty_eV": 0.713, "imaginary_modes_counted_as_real_per_cm": ["9i"]}, "etchant_with_its_waters": {"molecules": "2 HF + 3 H₂O", "highest_filled_eV": -11.835}}, "mechanism": "associative: the centre takes a new group, and the bond breaks afterwards", "lowest_path_found": [{"point": "the reactants' complex", "molecules": "Si₅H₁₂O₄ + 2 HF + 3 H₂O", "free_energy_at_25_C_kJ_per_mol": {"ωB97M-V": 36.8, "PBE0-D3(BJ)": 33.5, "r²SCAN-D4": 32.8, "LC-ωPBE-D3(BJ)": 36.1, "ωB97M-V in C-PCM": 41.7}, "energy_without_thermal_terms_by_ωB97M-V_kJ_per_mol": -31.7, "centre": "Si3", "centre's_charge": 1.94, "centre's_neighbours": [{"atoms": "Si3–O8", "group": "O(Si), which leaves", "length_ang": 1.612, "bond_order": 0.75, "charge": -1.01, "hydrogen_bonds_accepted": 0}, {"atoms": "Si3–O2", "group": "O(Si)", "length_ang": 1.606, "bond_order": 0.76, "charge": -1.0, "hydrogen_bonds_accepted": 0, "angle_from_the_leaving_atom": 112}, {"atoms": "Si3–O4", "group": "O(Si)", "length_ang": 1.628, "bond_order": 0.72, "charge": -1.0, "hydrogen_bonds_accepted": 1, "angle_from_the_leaving_atom": 110}, {"atoms": "Si3–O6", "group": "O(Si)", "length_ang": 1.634, "bond_order": 0.7, "charge": -1.0, "hydrogen_bonds_accepted": 1, "angle_from_the_leaving_atom": 108}]}, {"point": "saddle 1", "what": "Between the two ends of its descents, Si3–F11 forms and H28 moves from F11 to O14.", "unstable_mode_per_cm": "164i", "that_mode_mostly_changes": ["Si3–F11", "F11–H28"], "free_energy_at_25_C_kJ_per_mol": {"ωB97M-V": 66.1, "PBE0-D3(BJ)": 75.5, "r²SCAN-D4": 62.0, "LC-ωPBE-D3(BJ)": 71.2, "ωB97M-V in C-PCM": 77.7}, "energy_without_thermal_terms_by_ωB97M-V_kJ_per_mol": -13.9, "centre": "Si3", "centre's_charge": 1.89, "centre's_neighbours": [{"atoms": "Si3–O8", "group": "O(Si), which leaves", "length_ang": 1.705, "bond_order": 0.59, "charge": -1.0, "hydrogen_bonds_accepted": 1}, {"atoms": "Si3–O2", "group": "O(Si)", "length_ang": 1.632, "bond_order": 0.73, "charge": -1.0, "hydrogen_bonds_accepted": 0, "angle_from_the_leaving_atom": 97}, {"atoms": "Si3–O4", "group": "O(Si)", "length_ang": 1.638, "bond_order": 0.71, "charge": -1.01, "hydrogen_bonds_accepted": 0, "angle_from_the_leaving_atom": 98}, {"atoms": "Si3–O6", "group": "O(Si)", "length_ang": 1.636, "bond_order": 0.71, "charge": -1.0, "hydrogen_bonds_accepted": 0, "angle_from_the_leaving_atom": 97}, {"atoms": "Si3–F11", "group": "F", "length_ang": 2.119, "bond_order": 0.23, "charge": -0.59, "hydrogen_bonds_accepted": 1, "angle_from_the_leaving_atom": 180}], "other_changing_bonds": [{"atoms": "F11–H28", "length_ang": 1.306, "bond_order": 0.27}, {"atoms": "O14–H28", "length_ang": 1.083, "bond_order": 0.56}]}, {"point": "intermediate 1", "what": "an adduct", "molecules": "Si₅H₁₂O₄F⁻ + HF + H₃O⁺ + 2 H₂O", "free_energy_at_25_C_kJ_per_mol": {"ωB97M-V": 63.4, "PBE0-D3(BJ)": 67.2, "r²SCAN-D4": 56.8, "LC-ωPBE-D3(BJ)": 65.8, "ωB97M-V in C-PCM": 77.6}, "energy_without_thermal_terms_by_ωB97M-V_kJ_per_mol": -25.2, "centre": "Si3", "centre's_charge": 1.88, "centre's_neighbours": [{"atoms": "Si3–O8", "group": "O(Si), which leaves", "length_ang": 1.661, "bond_order": 0.68, "charge": -1.0, "hydrogen_bonds_accepted": 0}, {"atoms": "Si3–O2", "group": "O(Si)", "length_ang": 1.677, "bond_order": 0.66, "charge": -1.0, "hydrogen_bonds_accepted": 1, "angle_from_the_leaving_atom": 122}, {"atoms": "Si3–O4", "group": "O(Si)", "length_ang": 1.678, "bond_order": 0.66, "charge": -0.99, "hydrogen_bonds_accepted": 1, "angle_from_the_leaving_atom": 123}, {"atoms": "Si3–O6", "group": "O(Si)", "length_ang": 1.77, "bond_order": 0.52, "charge": -0.97, "hydrogen_bonds_accepted": 1, "angle_from_the_leaving_atom": 89}, {"atoms": "Si3–F11", "group": "F", "length_ang": 1.756, "bond_order": 0.46, "charge": -0.61, "hydrogen_bonds_accepted": 0, "angle_from_the_leaving_atom": 89}]}, {"point": "saddle 2", "what": "Between the two ends of its descents, H27 moves from O12 to O2.", "unstable_mode_per_cm": "464i", "that_mode_mostly_changes": ["O12–H27", "O2–H27"], "free_energy_at_25_C_kJ_per_mol": {"ωB97M-V": 54.1, "PBE0-D3(BJ)": 59.6, "r²SCAN-D4": 49.4, "LC-ωPBE-D3(BJ)": 55.8, "ωB97M-V in C-PCM": 63.4}, "energy_without_thermal_terms_by_ωB97M-V_kJ_per_mol": -22.7, "note": "By ωB97M-V, with the thermal terms, it lies under a neighbouring minimum, and so is no barrier from that side.", "centre": "Si3", "centre's_charge": 1.9, "centre's_neighbours": [{"atoms": "Si3–O8", "group": "O(Si), which leaves", "length_ang": 1.655, "bond_order": 0.68, "charge": -1.0, "hydrogen_bonds_accepted": 0}, {"atoms": "Si3–O2", "group": "OH(Si)", "length_ang": 1.826, "bond_order": 0.45, "charge": -0.9, "hydrogen_bonds_accepted": 0, "angle_from_the_leaving_atom": 87}, {"atoms": "Si3–O4", "group": "O(Si)", "length_ang": 1.672, "bond_order": 0.66, "charge": -0.99, "hydrogen_bonds_accepted": 1, "angle_from_the_leaving_atom": 121}, {"atoms": "Si3–O6", "group": "O(Si)", "length_ang": 1.653, "bond_order": 0.7, "charge": -1.01, "hydrogen_bonds_accepted": 0, "angle_from_the_leaving_atom": 121}, {"atoms": "Si3–F10", "group": "F", "length_ang": 1.731, "bond_order": 0.48, "charge": -0.61, "hydrogen_bonds_accepted": 0, "angle_from_the_leaving_atom": 91}], "other_changing_bonds": [{"atoms": "O2–H27", "length_ang": 1.185, "bond_order": 0.43}, {"atoms": "O12–H27", "length_ang": 1.231, "bond_order": 0.4}]}, {"point": "intermediate 2", "what": "an adduct", "molecules": "Si₅H₁₃O₄F + HF + 3 H₂O", "free_energy_at_25_C_kJ_per_mol": {"ωB97M-V": 50.6, "PBE0-D3(BJ)": 60.5, "r²SCAN-D4": 51.6, "LC-ωPBE-D3(BJ)": 55.6, "ωB97M-V in C-PCM": 57.1}, "energy_without_thermal_terms_by_ωB97M-V_kJ_per_mol": -27.4, "note": "It's the same molecule as intermediate 3, but for its conformer and any protons away from the centre, with a like group named as the one that leaves. So no saddle need be crossed between them.", "centre": "Si3", "centre's_charge": 1.91, "centre's_neighbours": [{"atoms": "Si3–O8", "group": "O(Si), which leaves", "length_ang": 1.644, "bond_order": 0.69, "charge": -1.0, "hydrogen_bonds_accepted": 0}, {"atoms": "Si3–O2", "group": "OH(Si)", "length_ang": 1.955, "bond_order": 0.35, "charge": -0.84, "hydrogen_bonds_accepted": 0, "angle_from_the_leaving_atom": 84}, {"atoms": "Si3–O4", "group": "O(Si)", "length_ang": 1.636, "bond_order": 0.72, "charge": -1.01, "hydrogen_bonds_accepted": 0, "angle_from_the_leaving_atom": 121}, {"atoms": "Si3–O6", "group": "O(Si)", "length_ang": 1.636, "bond_order": 0.71, "charge": -1.01, "hydrogen_bonds_accepted": 0, "angle_from_the_leaving_atom": 119}, {"atoms": "Si3–F10", "group": "F", "length_ang": 1.713, "bond_order": 0.49, "charge": -0.59, "hydrogen_bonds_accepted": 1, "angle_from_the_leaving_atom": 94}]}, {"point": "intermediate 3", "what": "an adduct", "molecules": "Si₅H₁₃O₄F + HF + 3 H₂O", "free_energy_at_25_C_kJ_per_mol": {"ωB97M-V": 54.5, "PBE0-D3(BJ)": 62.2, "r²SCAN-D4": 55.8, "LC-ωPBE-D3(BJ)": 57.9, "ωB97M-V in C-PCM": 60.4}, "energy_without_thermal_terms_by_ωB97M-V_kJ_per_mol": -23.4, "note": "It's the same molecule as intermediate 2, but for its conformer and any protons away from the centre, with a like group named as the one that leaves. So no saddle need be crossed between them.", "centre": "Si3", "centre's_charge": 1.92, "centre's_neighbours": [{"atoms": "Si3–O8", "group": "OH(Si), which leaves", "length_ang": 2.015, "bond_order": 0.31, "charge": -0.84, "hydrogen_bonds_accepted": 0}, {"atoms": "Si3–O2", "group": "O(Si)", "length_ang": 1.649, "bond_order": 0.69, "charge": -1.0, "hydrogen_bonds_accepted": 1, "angle_from_the_leaving_atom": 87}, {"atoms": "Si3–O4", "group": "O(Si)", "length_ang": 1.625, "bond_order": 0.73, "charge": -1.0, "hydrogen_bonds_accepted": 0, "angle_from_the_leaving_atom": 87}, {"atoms": "Si3–O6", "group": "O(Si)", "length_ang": 1.638, "bond_order": 0.7, "charge": -1.0, "hydrogen_bonds_accepted": 0, "angle_from_the_leaving_atom": 83}, {"atoms": "Si3–F11", "group": "F", "length_ang": 1.691, "bond_order": 0.52, "charge": -0.6, "hydrogen_bonds_accepted": 1, "angle_from_the_leaving_atom": 178}]}, {"point": "saddle 3", "what": "Between the two ends of its descents, Si3–O8 breaks.", "unstable_mode_per_cm": "77i", "that_mode_mostly_changes": ["Si3–O8"], "free_energy_at_25_C_kJ_per_mol": {"ωB97M-V": 54.5, "PBE0-D3(BJ)": 64.2, "r²SCAN-D4": 57.4, "LC-ωPBE-D3(BJ)": 60.6, "ωB97M-V in C-PCM": 60.2}, "energy_without_thermal_terms_by_ωB97M-V_kJ_per_mol": -24.7, "centre": "Si3", "centre's_charge": 1.93, "centre's_neighbours": [{"atoms": "Si3–O8", "group": "OH(Si), which leaves", "length_ang": 2.178, "bond_order": 0.23, "charge": -0.86, "hydrogen_bonds_accepted": 0}, {"atoms": "Si3–O2", "group": "O(Si)", "length_ang": 1.638, "bond_order": 0.71, "charge": -1.0, "hydrogen_bonds_accepted": 1, "angle_from_the_leaving_atom": 84}, {"atoms": "Si3–O4", "group": "O(Si)", "length_ang": 1.615, "bond_order": 0.75, "charge": -1.0, "hydrogen_bonds_accepted": 0, "angle_from_the_leaving_atom": 85}, {"atoms": "Si3–O6", "group": "O(Si)", "length_ang": 1.627, "bond_order": 0.72, "charge": -1.0, "hydrogen_bonds_accepted": 0, "angle_from_the_leaving_atom": 81}, {"atoms": "Si3–F11", "group": "F", "length_ang": 1.671, "bond_order": 0.54, "charge": -0.59, "hydrogen_bonds_accepted": 1, "angle_from_the_leaving_atom": 178}]}, {"point": "the products' complex", "molecules": "Si₄H₉O₃F + SiH₄O + HF + 3 H₂O", "free_energy_at_25_C_kJ_per_mol": {"ωB97M-V": 31.5, "PBE0-D3(BJ)": 35.5, "r²SCAN-D4": 32.5, "LC-ωPBE-D3(BJ)": 34.7, "ωB97M-V in C-PCM": 41.6}, "energy_without_thermal_terms_by_ωB97M-V_kJ_per_mol": -41.7, "centre": "Si3", "centre's_charge": 2.0, "centre's_neighbours": [{"atoms": "Si3–O8", "group": "OH(Si), which leaves", "length_ang": 3.33, "bond_order": 0, "charge": -0.89, "hydrogen_bonds_accepted": 1}, {"atoms": "Si3–O2", "group": "O(Si)", "length_ang": 1.6, "bond_order": 0.76, "charge": -1.01, "hydrogen_bonds_accepted": 0}, {"atoms": "Si3–O4", "group": "O(Si)", "length_ang": 1.594, "bond_order": 0.77, "charge": -1.01, "hydrogen_bonds_accepted": 0}, {"atoms": "Si3–O6", "group": "O(Si)", "length_ang": 1.622, "bond_order": 0.72, "charge": -1.01, "hydrogen_bonds_accepted": 1}, {"atoms": "Si3–F11", "group": "F", "length_ang": 1.61, "bond_order": 0.62, "charge": -0.58, "hydrogen_bonds_accepted": 0}]}], "barrier": {"at_25_C_kJ_per_mol": {"ωB97M-V": 66.1, "PBE0-D3(BJ)": 75.5, "r²SCAN-D4": 62.0, "LC-ωPBE-D3(BJ)": 71.2, "ωB97M-V in C-PCM": 77.7}, "range_over_the_methods_kJ_per_mol": 15.7, "that_range_as_percent_of_ωB97M-V's_barrier": 24, "by_ωB97M-V_it_runs": "from the separate reactants to saddle 1", "its_parts_by_ωB97M-V_kJ_per_mol": {"energy_in_a_vacuum": 2.3, "the_continuum": -16.2, "zero_point_energy": 11.5, "thermal_enthalpy": -4.5, "minus_T_times_entropy": 73.1}, "the_same_rise_by_the_structures'_B3LYP-D4_kJ_per_mol": 79.3}, "rates": [{"celsius": 25, "barrier_by_ωB97M-V_kJ_per_mol": 66.1, "log10_of_the_rate_per_second_with_1_mol_per_L_of_etchant_with_its_parts_together": {"ωB97M-V": 1.2, "PBE0-D3(BJ)": -0.4, "r²SCAN-D4": 1.9, "LC-ωPBE-D3(BJ)": 0.3, "ωB97M-V in C-PCM": -0.8}}, {"celsius": 80, "barrier_by_ωB97M-V_kJ_per_mol": 78.9, "log10_of_the_rate_per_second_with_1_mol_per_L_of_etchant_with_its_parts_together": {"ωB97M-V": 1.2, "PBE0-D3(BJ)": -0.2, "r²SCAN-D4": 1.8, "LC-ωPBE-D3(BJ)": 0.4, "ωB97M-V in C-PCM": -0.5}}], "net_reaction": {"about": "That bond's reaction with the neutral reagent, between separate molecules in the continuum with no explicit water, each at 1 mol/L but for water, which is pure. Against eight measured equilibria, ωB97M-V's net reactions are 28 kJ/mol (109%) too favourable for the four in which HF replaces a borate's OH, and 6 (47%) off on average for the rest. Against the NBS tables (Wagman et al., J. Phys. Chem. Ref. Data 11, Suppl. 2, 1982), ωB97M-V in SMD hydrates a lone HF 14 kJ/mol (43%) too weakly, and a water 4 kJ/mol (16%) too strongly, which by itself makes the side with HF too high.", "smiles": "F + [SiH3]O[Si](O[SiH3])(O[SiH3])O[SiH3] >> F[Si](O[SiH3])(O[SiH3])O[SiH3] + O[SiH3]", "free_energy_at_25_C_kJ_per_mol": {"ωB97M-V": -24.6, "PBE0-D3(BJ)": -21.9, "r²SCAN-D4": -27.3, "LC-ωPBE-D3(BJ)": -19.9, "CCSD(T)": -23.9, "ωB97M-V in C-PCM": -21.8}, "energy_without_thermal_terms_by_ωB97M-V_kJ_per_mol": -20.7}, "other_saddles_or_held_points": {"about": "These are the structures' own B3LYP-D4 energies, with no thermal terms, above the reactants' complex. None is on the paths above.", "list": [{"between": ["intermediate 3", "intermediate 1"], "is_a_saddle": true, "energy_kJ_per_mol": 30.6, "changing_bonds_ang": ["O–H 1.18", "O–H 1.24"]}, {"between": ["the reactants' complex", "intermediate 2"], "is_a_saddle": true, "energy_kJ_per_mol": 66.1, "changing_bonds_ang": ["Si–F 1.93", "O–H 1.69", "F–H 1.50", "F–H 1.46", "F–H 1.12", "O–H 1.24", "O–H 1.02", "O–H 1.03"]}]}, "starts_in_the_search": 10067, "series": ["Si–OSiH₃, with OH or OSiH₃ on the centre, in which what changes is the number of OSiH₃ groups on the centre", "Si–OSiH₃, with F or OSiH₃ on the centre, in which what changes is the number of OSiH₃ groups on the centre", "Si–OSiH₃, with OSiH₃ or CH₃ on the centre, in which what changes is the number of CH₃ groups on the centre", "Si–OSiH₃, with OSiH₃ or H on the centre, in which what changes is the number of H groups on the centre", "Si(OSiH₃)₃–OSiH₃ with each etchant"], "structures_ang": {"the separate cluster": ["Si -1.192 -1.717 2.276", "O -0.596 -0.362 1.550", "Si -0.119 0.371 0.189", "O 1.457 0.733 0.298", "Si 2.892 0.341 1.013", "O -0.957 1.737 -0.004", "Si -1.911 2.668 -0.976", "O -0.377 -0.610 -1.075", "Si 0.247 -1.410 -2.373", "H -0.313 -2.060 3.416", "H -2.563 -1.438 2.763", "H -1.220 -2.835 1.303", "H 3.979 0.722 0.084", "H 2.938 -1.116 1.281", "H 3.029 1.087 2.286", "H -2.137 1.975 -2.267", "H -3.203 2.896 -0.291", "H -1.230 3.962 -1.209", "H -0.202 -0.740 -3.615", "H 1.728 -1.398 -2.302", "H -0.251 -2.804 -2.345"], "the reactants' complex": ["Si 2.798 0.336 1.773", "O 1.837 -0.086 0.498", "Si 0.615 -0.922 -0.123", "O -0.026 -0.015 -1.313", "Si -1.106 -0.169 -2.573", "O -0.525 -1.191 1.017", "Si -1.271 -2.523 1.692", "O 1.080 -2.356 -0.695", "Si 2.218 -3.325 -1.397", "F -1.464 3.704 -1.552", "F 0.491 2.748 1.772", "O 0.650 2.753 -0.901", "O -3.119 2.187 0.033", "O -1.426 1.342 1.919", "H 2.004 0.340 3.022", "H 3.890 -0.661 1.883", "H 3.367 1.672 1.503", "H -2.483 -0.208 -2.028", "H -0.815 -1.418 -3.312", "H -0.924 1.012 -3.441", "H -1.968 -3.283 0.631", "H -0.254 -3.376 2.347", "H -2.235 -2.003 2.683", "H 3.562 -2.940 -0.908", "H 2.150 -3.168 -2.868", "H 1.914 -4.723 -1.018", "H -2.599 2.725 -0.602", "H 0.683 2.805 0.085", "H 0.574 1.796 -1.092", "H -0.551 3.310 -1.285", "H -3.477 1.453 -0.492", "H -2.072 1.633 1.211", "H -0.356 2.121 1.850", "H -1.162 0.431 1.677"], "saddle 1": ["Si -0.541 -2.818 -0.454", "O 0.249 -1.545 0.229", "Si 0.840 -0.075 -0.159", "O -0.221 1.164 -0.315", "Si -0.649 2.503 0.541", "O 2.258 0.027 -0.968", "Si 2.812 -0.078 -2.519", "O 1.440 0.308 1.390", "Si 2.923 0.810 1.909", "F -2.468 -1.059 1.923", "F 0.084 -0.563 -2.078", "O -0.459 -0.502 3.150", "O -3.464 0.156 -0.292", "O -2.131 0.249 -2.453", "H -0.754 -3.804 0.633", "H -1.857 -2.431 -1.009", "H 0.283 -3.451 -1.510", "H -1.321 2.130 1.808", "H -1.587 3.279 -0.302", "H 0.542 3.333 0.845", "H 2.173 0.928 -3.398", "H 4.266 0.212 -2.446", "H 2.630 -1.439 -3.074", "H 3.345 2.046 1.208", "H 3.948 -0.241 1.705", "H 2.795 1.090 3.360", "H 0.272 -0.199 2.551", "H -1.124 -0.117 -2.294", "H -0.633 0.243 3.747", "H -1.613 -0.805 2.422", "H -3.772 1.031 -0.009", "H -3.035 -0.246 0.497", "H -2.579 -0.345 -3.080", "H -2.653 0.209 -1.558"], "intermediate 1": ["Si -3.429 0.216 -0.206", "O -1.852 -0.274 -0.043", "Si -0.428 0.481 -0.509", "O 0.604 0.924 0.738", "Si 0.422 2.129 1.873", "O 0.411 -1.067 -0.689", "Si 1.094 -1.644 -2.085", "O -0.103 0.818 -2.103", "Si -0.336 2.087 -3.128", "F 2.897 -2.006 2.262", "F -1.229 2.038 -0.367", "O 0.553 -2.583 1.316", "O 3.110 -0.053 0.924", "O -1.475 -1.549 2.473", "H -4.260 -0.997 -0.020", "H -3.796 1.211 0.829", "H -3.666 0.777 -1.556", "H -0.910 2.052 2.512", "H 0.640 3.471 1.287", "H 1.468 1.872 2.890", "H 2.214 -0.798 -2.558", "H 1.644 -2.976 -1.720", "H 0.104 -1.832 -3.170", "H -1.778 2.363 -3.328", "H 0.340 3.309 -2.630", "H 0.266 1.695 -4.425", "H 3.029 -1.143 1.664", "H 2.182 0.260 0.748", "H -0.200 -2.234 1.919", "H 0.514 -1.963 0.470", "H 1.433 -2.415 1.761", "H 3.506 -0.247 0.059", "H -1.272 -0.882 3.148", "H -1.697 -1.038 1.664"], "saddle 2": ["Si -1.441 1.782 1.828", "O -0.994 0.621 0.706", "Si 0.585 -0.297 0.694", "O 0.846 0.225 -0.873", "Si 1.961 -0.291 -1.997", "O -0.246 -1.709 0.914", "Si 0.172 -3.288 1.132", "O 1.046 0.637 1.981", "Si 2.376 0.786 2.943", "F 2.105 -1.125 0.697", "F -2.495 2.327 -2.335", "O -2.574 -0.011 -1.007", "O -0.181 2.609 -1.740", "O -1.382 -1.778 -2.596", "H -0.571 2.973 1.748", "H -2.819 2.160 1.430", "H -1.465 1.231 3.199", "H 3.328 0.150 -1.636", "H 1.567 0.345 -3.275", "H 1.919 -1.763 -2.144", "H 1.043 -3.455 2.320", "H 0.859 -3.830 -0.066", "H -1.088 -4.039 1.346", "H 2.071 1.854 3.924", "H 3.565 1.175 2.148", "H 2.653 -0.478 3.665", "H -1.772 0.300 -0.128", "H -1.512 2.479 -2.074", "H -2.682 0.796 -1.562", "H -2.149 -0.700 -1.599", "H -0.046 3.292 -1.064", "H 0.145 1.762 -1.345", "H -1.996 -2.321 -3.115", "H -0.828 -2.418 -2.120"], "intermediate 2": ["Si 2.584 0.148 2.231", "O 1.372 0.531 1.120", "Si 0.026 -0.713 0.439", "O -1.085 0.327 1.041", "Si -2.718 0.485 1.180", "O 0.603 -0.470 -1.073", "Si 1.894 0.154 -1.879", "O 0.776 -1.801 1.416", "Si 0.650 -3.396 1.818", "F -1.147 -1.838 -0.102", "F -1.496 2.890 -0.882", "O 0.711 2.940 0.680", "O -2.337 -1.106 -2.485", "O -1.771 1.491 -2.814", "H 3.471 -0.883 1.659", "H 3.328 1.415 2.416", "H 2.005 -0.284 3.519", "H -2.984 1.787 1.833", "H -3.261 -0.605 2.027", "H -3.380 0.445 -0.144", "H 3.164 -0.349 -1.302", "H 1.883 1.634 -1.829", "H 1.782 -0.289 -3.288", "H 1.744 -3.682 2.773", "H -0.658 -3.668 2.461", "H 0.801 -4.250 0.616", "H -1.972 -1.633 -3.212", "H 1.135 1.526 0.957", "H 1.400 3.407 0.181", "H -1.912 -1.459 -1.677", "H -1.941 0.517 -2.665", "H -1.003 1.545 -3.405", "H -0.075 2.922 0.087", "H -1.591 2.261 -1.693"], "intermediate 3": ["Si -2.608 1.330 0.437", "O -1.218 0.999 -0.411", "Si 0.359 0.725 -0.014", "O 1.047 -0.620 -0.614", "Si 1.964 -1.964 -0.417", "O 1.042 1.570 1.211", "Si 1.997 2.901 1.426", "O -0.339 -0.413 1.495", "Si 0.120 -0.277 3.112", "F -1.696 -2.476 -2.063", "F 0.961 1.725 -1.237", "O -1.538 -0.250 -2.923", "O -1.543 -2.501 0.643", "O 0.905 0.531 -3.787", "H -3.318 0.076 0.772", "H -3.456 2.160 -0.447", "H -2.277 2.073 1.674", "H 1.828 -2.492 0.962", "H 3.386 -1.628 -0.673", "H 1.510 -2.983 -1.390", "H 1.319 4.110 0.903", "H 3.297 2.718 0.738", "H 2.215 3.036 2.884", "H 1.586 -0.391 3.246", "H -0.538 -1.418 3.790", "H -0.373 0.998 3.667", "H -1.539 0.311 -2.118", "H -1.605 -1.512 -2.456", "H 1.105 0.991 -2.948", "H -0.657 -0.060 -3.346", "H -1.593 -2.505 -0.341", "H -1.082 -3.320 0.882", "H 1.562 -0.180 -3.842", "H -0.822 -1.264 1.184"], "saddle 3": ["Si -2.446 1.311 0.729", "O -1.167 0.973 -0.278", "Si 0.444 0.734 -0.098", "O 1.064 -0.601 -0.763", "Si 1.923 -1.995 -0.620", "O 1.213 1.465 1.136", "Si 2.193 2.761 1.441", "O -0.168 -0.576 1.531", "Si 0.481 -0.536 3.071", "F -1.402 -2.599 -1.980", "F 0.920 1.784 -1.307", "O -1.688 -0.353 -2.775", "O -1.677 -2.524 0.730", "O 0.577 0.625 -3.876", "H -1.956 1.975 1.957", "H -3.168 0.066 1.069", "H -3.345 2.217 -0.019", "H 3.231 -1.701 0.013", "H 2.132 -2.533 -1.982", "H 1.194 -2.984 0.206", "H 1.491 4.018 1.093", "H 3.443 2.648 0.654", "H 2.500 2.734 2.888", "H 1.952 -0.681 3.009", "H -0.101 -1.686 3.805", "H 0.114 0.726 3.746", "H -1.688 0.202 -1.969", "H -1.506 -1.633 -2.340", "H 0.842 1.149 -3.097", "H -0.893 -0.037 -3.286", "H -1.601 -2.578 -0.250", "H -2.603 -2.289 0.898", "H 0.451 1.273 -4.586", "H -0.756 -1.356 1.250"], "the products' complex": ["Si 2.173 1.463 2.108", "O 0.890 0.470 2.398", "Si -0.404 -0.419 2.086", "O -1.659 0.420 1.576", "Si -3.032 1.015 0.895", "O -0.069 -1.657 1.094", "Si 1.186 -2.622 0.574", "O 0.426 1.178 -0.715", "Si 0.050 2.782 -0.893", "F 0.873 -1.523 -3.349", "F -0.830 -1.076 3.493", "O -2.277 -2.438 -0.642", "O 2.542 0.139 -1.928", "O -1.017 -0.617 -2.203", "H 1.685 2.803 1.713", "H 2.938 1.567 3.371", "H 3.028 0.892 1.046", "H -3.407 2.255 1.610", "H -2.785 1.310 -0.533", "H -4.110 0.006 1.020", "H 1.404 -3.698 1.568", "H 2.410 -1.803 0.436", "H 0.784 -3.194 -0.726", "H 1.287 3.594 -0.998", "H -0.731 3.197 0.294", "H -0.774 2.993 -2.110", "H -3.188 -2.247 -0.368", "H -1.734 -2.295 0.154", "H 0.025 -1.166 -2.850", "H 3.091 -0.352 -1.298", "H 1.266 0.827 -1.130", "H 2.091 -0.545 -2.468", "H -0.615 0.021 -1.565", "H -1.519 -1.280 -1.661"]}, "run_times": ["search by a learned potential (OrbMol-v2) plus a model of solvation (34 atoms): 682 s on 32 vCPUs (AMD EPYC).", "convergence of saddles, with the descents to their ends, by B3LYP-D4 in C-PCM water, in PySCF, 5 runs (34 atoms): 897 to 1,552 s each on 16 vCPUs (AMD EPYC).", "relaxation of the lowest candidates by B3LYP-D4 in C-PCM water, in PySCF, 5 runs (34 atoms): 533 to 1,102 s each on 16 vCPUs (AMD EPYC, Intel Xeon).", "vibrations by B3LYP-D4 in C-PCM water, in PySCF, 8 runs (34 atoms): 978 to 2,502 s each on 32 vCPUs (AMD EPYC, Intel Xeon).", "def2-TZVPD single points in PySCF, in four functionals in SMD water, and in ωB97M-V also in C-PCM and a vacuum, 9 runs (34 atoms): 854 to 1,156 s each on 8 vCPUs (AMD EPYC, Intel Xeon).", "search by a learned potential (OrbMol-v2) plus a model of solvation, 3 runs (13 to 21 atoms): 159 to 227 s each on 16 vCPUs (AMD EPYC).", "relaxation of the lowest candidates by B3LYP-D4 in C-PCM water, in PySCF, 2 runs (17 to 21 atoms): 213 to 409 s each on 8 vCPUs (AMD EPYC).", "vibrations by B3LYP-D4 in C-PCM water, in PySCF, 2 runs (17 to 21 atoms): 227 to 614 s each on 16 vCPUs (AMD EPYC).", "relaxation of the lowest candidates by B3LYP-D4 in C-PCM water, in PySCF, 3 runs (2 to 13 atoms): 12 to 132 s each on 4 vCPUs (AMD EPYC).", "vibrations by B3LYP-D4 in C-PCM water, in PySCF, 3 runs (2 to 13 atoms): 7 to 175 s each on 4 vCPUs (AMD EPYC).", "search by a learned potential (OrbMol-v2) plus a model of solvation, 2 runs (2 to 6 atoms): 11 to 18 s each on 4 vCPUs (AMD EPYC).", "def2-TZVPD single points in PySCF, in four functionals in SMD water, and in ωB97M-V also in C-PCM and a vacuum, 5 runs (2 to 21 atoms): 11 to 406 s each on 4 vCPUs (AMD EPYC)."]}